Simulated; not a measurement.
{"formula": "Hf5Ni2Ir", "space_group": "I4/mcm", "property": "plasma frequency and Fermi velocity", "method": {"name": "r²SCAN", "program": "The DFT code and BoltzTraP2 26.3.1", "known_error": "In our tests on 28 metals, its plasma frequencies missed the measured ones by 13% in the median and were mostly too high, most of all in the magnets Fe and FeSn, at 1.7 and 2.6 times the measured."}, "notes": ["BoltzTraP2 interpolated the bands from 452 irreducible k-points. The sums over the Fermi surface are at 300 K, without spin–orbit coupling. The plasma frequency is Drude's, unscreened. All electrons are taken to have one mean free path λ, which isn't calculated. Correlations that make electrons heavier are left out."], "structure": {"cell": {"a": 6.476, "c": 13.803}, "sites": [["Hf", "4c", 0, 0, 0], ["Hf", "16l", 0.1723, 0.6723, 0.149], ["Ni", "8h", 0.3702, 0.8702, 0], ["Ir", "4a", 0, 0, 0.25]], "relaxed_in": "r²SCAN", "starting_structure": "a calculated one from the Alexandria database"}, "values": {"plasma_frequency_eV": 2.05, "rms_fermi_velocity_1e5_m_per_s": 1.8, "resistivity_times_mean_free_path_1e-16_ohm_m2": 23.0, "lowest_plasma_frequency_eV": 1.55, "highest_plasma_frequency_eV": 2.26, "resistivity_times_mean_free_path_along_best_axis_1e-16_ohm_m2": 19.5, "resistivity_times_mean_free_path_along_worst_axis_1e-16_ohm_m2": 35.3}, "ground_state": {"method": "r²SCAN", "program": "dft", "energy_above_hull_meV_per_atom": 41, "magnetic_order": "none"}, "notes_on_the_results": {"notes": ["The plasma frequency is 2.26 eV in the ab plane and 1.55 along c, with a root mean square of 2.05. On their own k-mesh, these sums have 0.90 states per eV and atom at the Fermi level.", "The resistivity times λ is 19.5 × 10⁻¹⁶ Ω m² in the ab plane and 35.3 along c, with a harmonic mean of 23.0."]}, "run_times": {"this_property": ["r²SCAN single point with band energies, 7 runs (16 atoms, 147 k-points): from 15 s (bands at 30 k-points) to 2.4 min (bands at 320 k-points) on 16 vCPUs (Intel Xeon), summing to 8.4 min.", "BoltzTraP2, band interpolation and Boltzmann transport, 4 runs (16 atoms): from 3 s (12 bands, 180 irreducible k-points) to 7 s (12 bands, 452 irreducible k-points) on 4 vCPUs (AMD EPYC), summing to 18 s.", "Together these used 2.3 vCPU-hours."]}}